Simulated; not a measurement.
{"formula": "CoTi2Se4", "space_group": "C2/m", "property": "band gap", "method": {"name": "HSE06, without phonons or spin–orbit coupling", "program": "dft", "known_error": "In our tests HSE06 left no gap in two magnets that are measured to have one of about 1 eV or more."}, "notes": ["The calculation keeps the crystal's symmetry, so it could miss a gap that needs orbitals or charges to order, or atoms to pair.", "The remaining notes are on the crystal's structure and ground state.", "Without a U, r²SCAN can turn an insulating sulfide or selenide with moments into a metal, as r²SCAN did GaV₄S₈ in our tests, though most such metals had no gap in HSE06 either.", "r²SCAN can give a metal moments that are too large, or that the real one lacks, and can choose the wrong order.", "r²SCAN puts the magnetic metals Cr, Fe and Co too low in energy beside many of their compounds, so this crystal's energy above the hull may be too high."], "values": {"band_gap_eV": 0.0}, "structure": {"cell": {"a": 13.381, "b": 3.599, "c": 6.224, "beta": 117.61}, "sites": [["Co", "2a", 0, 0, 0], ["Ti", "4i", 0.2494, 0, 0.2649], ["Se", "4i", 0.1181, 0, 0.4538], ["Se", "4i", 0.3757, 0, 0.0429]], "relaxed_in": "r²SCAN", "starting_structure": "a calculated one from the Materials Project"}, "ground_state": {"method": "r²SCAN", "program": "dft", "energy_above_hull_meV_per_atom": 25, "band_gap_eV": 0.0, "magnetic_order": "antiferromagnetic"}, "run_times": {"this_property": ["HSE06 single point with band energies, 2 runs (14 atoms, 4×4×4 k-mesh, bands at 5 k-points, spin-polarised): 34 to 39 min each on 32 vCPUs (AMD EPYC).", "PBEsol+U single point, 6 runs (14 atoms, 12 k-points, spin-polarised): 11 to 33 s each on 4 vCPUs, summing to 2.4 min.", "PBEsol+U search for the lowest filling of the orbitals (14 atoms, 12 k-points, spin-polarised, light settings): 2.9 min on 4 vCPUs (Intel Xeon).", "Together these used 39 vCPU-hours."]}}